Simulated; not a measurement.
{"formula": "Ba3GeAs4", "space_group": "Pnma", "property": "band gap under pressure", "method": {"name": "r²SCAN+rVV10, from cells of slightly less and more volume with the shape and atoms relaxed, at 0 K", "program": "dft", "known_error": "In our tests of r²SCAN on nine mostly stiff crystals without moments, the gap's dE/d ln V was on average 1.0 eV from the measured one and its dE/dP 7 meV per GPa, though a soft crystal's error per GPa can be many times that."}, "caution": "The crystal's structure or ground state is in some doubt; see the notes after the results.", "structure": {"cell": {"a": 8.647, "b": 11.055, "c": 10.104}, "sites": [["Ba", "4c", 0.1603, 0.25, 0.0914], ["Ba", "8d", 0.0346, 0.5487, 0.3138], ["Ge", "4c", 0.2715, 0.25, 0.5531], ["As", "4c", 0.043, 0.25, 0.4144], ["As", "4c", 0.2071, 0.25, 0.7818], ["As", "8d", 0.1311, 0.5452, 0.9702]], "relaxed_in": "r²SCAN+rVV10", "starting_structure": "a calculated one from the Alexandria database"}, "values": {"gap_slope_with_pressure_meV_per_GPa": 42.1, "gap_slope_with_log_volume_eV": -1.6, "least_direct_gap_slope_with_log_volume_eV": -2.0, "hydrostatic_bulk_modulus_GPa": 38.0}, "ground_state": {"method": "r²SCAN+rVV10", "program": "dft", "energy_above_hull_meV_per_atom": 16, "band_gap_eV": 0.86, "magnetic_order": "none"}, "notes_on_the_results": {"notes": ["With 2% less and more volume (steps of 0.02 in ln V), and the shape and atoms relaxed, the pressure changes by +0.79 and −0.73 GPa, which is a bulk modulus of 38.0 GPa. Each 1% of volume changes a by 0.39%, b by 0.25% and c by 0.36%.", "The r²SCAN+rVV10 gap changes by +32 meV when squeezed and by −32 meV when stretched, so dE/d ln V is −1.60 eV and dE/dP is 42.1 meV per GPa.", "The least direct gap changes by +40 meV when squeezed and by −40 meV when stretched, so its dE/d ln V is −2.00 eV and its dE/dP is 52.7 meV per GPa.", "The remaining notes are on the crystal's structure and ground state.", "At its size, the gap in r²SCAN+rVV10 is typically 20 to 40% too narrow, by our tests, and can be under half the real one."]}, "run_times": {"this_property": ["r²SCAN+rVV10 relaxation in a fixed cell, 6 runs (32 atoms, 54 k-points): from 46 s (3 steps) to 2.0 min (7 steps) on 16 vCPUs (Intel Xeon), summing to 7.9 min.", "r²SCAN+rVV10 single point with band energies, 3 runs (32 atoms): from 35 s (36 k-points, bands at 25 k-points) to 54 s (36 k-points, bands at 24 k-points) on 16 vCPUs (Intel Xeon), summing to 2.1 min.", "Together these used 2.7 vCPU-hours."]}}